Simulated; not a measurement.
{"formula": "Cs2MnVSe4", "space_group": "Fddd", "property": "electric field gradients and quadrupole couplings", "method": {"name": "r²SCAN+rVV10", "program": "dft", "known_error": "In our tests on 74 crystals, none a known magnet or with a U, 83 quadrupole couplings lay typically 10% from the measured ones, but small ones can be far off, and in four salts with nearly degenerate d orbitals Fe's Mössbauer splittings were mostly 1.6 to 3 times too large."}, "notes": ["The gradients are for atoms at rest. Vzz is the tensor's principal value of largest size. A coupling is the size of eQVzz/h, for the isotope's tabulated quadrupole moment Q (Stone, IAEA, INDC(NDS)-0833, 2021).", "The gradients are those of the magnetic state, whose order, uneven filling of the orbitals or slight distortion can give a site a gradient or an asymmetry that the structure's symmetry forbids. Where it makes a site's atoms differ, the largest is given. An NQR line leaves out the hyperfine field of that order, which would split it.", "The remaining notes are on the crystal's structure and ground state.", "Without a U, the gap in r²SCAN+rVV10 of a compound with moments on an open d shell can be several times too narrow.", "r²SCAN+rVV10 can choose the wrong magnetic order, or give one to a crystal that really has none."], "caution": "Some of these results are doubtful; see the notes after them.", "structure": {"origin_choice": 2, "cell": {"a": 5.884, "b": 14.326, "c": 25.103}, "sites": [["Cs", "16g", -0.375, 0.125, 0.3035], ["Mn", "8a", 0.125, 0.125, 0.125], ["V", "8b", 0.125, 0.125, 0.625], ["Se", "32h", 0.1034, 0.2799, 0.9286]], "relaxed_in": "r²SCAN+rVV10", "starting_structure": "a guess, made by putting other elements into another crystal's structure, and relaxing or resizing it with learned potentials"}, "values": {"sites": {"Cs": {"Vzz_1e21_V_per_m2": 1.71, "asymmetry": 0.89, "isotope": "133Cs", "quadrupole_coupling_size_MHz": 0.142, "highest_NQR_line_MHz": 0.028}, "Mn": {"Vzz_1e21_V_per_m2": -3.33, "asymmetry": 0.05, "isotope": "55Mn", "quadrupole_coupling_size_MHz": 26.6, "highest_NQR_line_MHz": 7.96}, "V": {"Vzz_1e21_V_per_m2": -6.93, "asymmetry": 0.02, "Vzz_axis": "along a", "isotope": "51V", "quadrupole_coupling_size_MHz": 8.71, "highest_NQR_line_MHz": 1.87}, "Se": {"Vzz_1e21_V_per_m2": 1.25, "asymmetry": 0.87}}}, "ground_state": {"method": "r²SCAN+rVV10", "program": "dft", "energy_above_hull_meV_per_atom": 21, "magnetic_order": "antiferromagnetic"}, "notes_on_the_results": {"notes": ["By Löwdin's projections, V's d orbitals hold 3.76 electrons, and dxy + dx²−y² − (dxz + dyz)/2 − dz² is −0.50, with z along the axis of Vzz. These counts move charge from anions to cations, so they compare only between sites with like neighbours, and to about 0.03 electron. A positive imbalance makes Vzz more positive, but uneven p orbitals, which aren't counted, often outweigh it.", "Where the asymmetry is near 1, Vzz's sign and axis say little.", "The remaining notes are on the crystal's structure and ground state.", "The crystal's relaxation moved far from the starting structure."]}, "run_times": {"this_property": ["r²SCAN+rVV10 single point with electric field gradients (32 atoms, 48 k-points, spin-polarised): 64 s on 16 vCPUs (AMD EPYC).", "r²SCAN+rVV10 single point (32 atoms, 48 k-points, spin-polarised): 2.5 min on 16 vCPUs (Intel Xeon).", "Together these used 56 vCPU-minutes."]}}